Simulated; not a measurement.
{"formula": "GeSiSe3", "space_group": "C2/m", "property": "point defect", "of": {"defect": "N on Se's site", "site": ["Se", "4i", 0.1478, 0, 0.5868]}, "method": {"name": "HSE06 supercell at one k-point, with the atoms held where r²SCAN+rVV10 left them after a search in PBEsol, and corrected for its size", "program": "VASP 6.6.1, with our DFT code for the band gap and the permittivities, and pydefect 0.10.1 for the correction"}, "notes": ["Only the nearest neighbours are listed, so longer bonds may be left out.", "A shallow level's depth isn't the hybrid's own, since the model takes its mass and permittivity from the study in r²SCAN."], "caution": "Some of these results are doubtful; see the notes after them.", "values": {"host_band_gap_eV": 1.54, "stable_charges": [0, -1], "transition_levels": [{"charges": "0/-1", "above_valence_band_eV": 0.11, "below_conduction_band_eV": 1.43, "kind": "shallow acceptor"}]}, "structure": {"cell": {"a": 11.943, "b": 3.627, "c": 11.646, "beta": 91.08}, "sites": [["Ge", "4i", 0.101, 0, 0.1245], ["Si", "4i", 0.3911, 0, 0.296], ["Se", "4i", 0.1478, 0, 0.5868], ["Se", "4i", 0.312, 0, 0.1205], ["Se", "4i", 0.4155, 0, 0.7193]], "relaxed_in": "r²SCAN+rVV10", "starting_structure": "a calculated one from the Alexandria database"}, "ground_state": {"method": "r²SCAN+rVV10", "program": "our DFT code", "energy_above_hull_meV_per_atom": 63, "magnetic_order": "none"}, "notes_on_the_results": {"notes": ["Charges from +1 to −1 were calculated, in a supercell of 50 atoms whose images lie 10.9 Å apart. There, at one mean-value k-point, away from Γ, VASP relaxed eleven defect structures with PBEsol, and then, with r²SCAN+rVV10, the best at each charge that the defect held. A relaxation stops, often at its first step in the second functional, once it is predicted to gain under 4 meV more in the first or 8 meV in the second, and that gain is counted. One that runs out of steps may have up to 50 meV left. The size correction (after Kumagai and Oba) uses a static permittivity of 7.3 to 11.8 by axis. Of three sites it is on the one that is lowest at a charge of −1, by 0.08 and 0.53 eV in PBEsol. Its other charges were started only there, and on another site its levels may differ.", "VASP then ran HSE06 on two of the defect's structures and on the perfect cell, with the atoms held. Those are the states that were stable in r²SCAN or might become so, and the hybrid hasn't tested any other charge. The valence-band top is the perfect cell's highest level, moved by r²SCAN's step from its k-point to the true top, and the gap of 1.5 eV is HSE06's by our DFT code.", "As the Fermi level rises through the gap, the defect's charge goes from 0 to −1. (0/−1) is shallow: no deeper state of its hole was found, and a hydrogen-like model with a calculated band mass of 0.82 free-electron masses binds it by roughly 0.11 eV. No positive state was found to be stable in the gap.", "Counting from the valence-band top, the study from r²SCAN+rVV10's energies, in the same gap, has (0/−1) shallow, about 0.11 eV from the valence-band top by a hydrogen-like model.", "At a charge of −1, it has 2 Si at 1.66 Å, where Se had 2 Si at 2.32 Å, and lies 0.8 Å off the site.", "In HSE06 some of the charge is in a band at a charge of 0, so that state is left out.", "These further numbers aren't settled. A state at a charge of 0 isn't counted, since some of the charge is in a band. If it is counted, then by HSE06's own states, at 0 and −1, (0/−1) lies 0.05 eV inside the valence band. The energy of so spread a hole depends on the cell. At its one k-point, the perfect crystal's highest filled level lies 0.33 eV below the valence-band top, and the hole gains up to 0.10 eV by exchange with itself.", "The remaining notes are on the crystal's structure and ground state.", "At its size, the gap in r²SCAN+rVV10 is typically 20 to 40% too narrow, by our tests, and can be under half the real one."], "on_the_method": {"known_error": "Only two deep acceptors' levels were checked, which were 0.06 and 0.13 eV deeper than measured."}}, "run_times": {"this_property": ["Our DFT code, r²SCAN single point, 2 runs (10 atoms): 9 s (48 k-points) and 18 s (160 k-points) on 4 vCPUs (Intel Xeon 6975P-C).", "Our DFT code, r²SCAN single point with band energies, 3 runs (10 atoms, 48 k-points): from 9 s (bands at 10 k-points) to 17 s (bands at 31 k-points) on 4 vCPUs (Intel Xeon), summing to 42 s.", "Our DFT code, HSE06 single point with band energies (10 atoms, 96 k-points, bands at 2 k-points): 35 min on 16 vCPUs (AMD EPYC).", "Our DFT code, r²SCAN single point with band energies (10 atoms, 96 k-points, bands at 4 k-points): 15 s on 4 vCPUs (AMD EPYC).", "Our DFT code, r²SCAN DFPT Γ-point phonons, permittivity and Born charges with their ground state (10 atoms, 96 k-points, 324-point k-mesh for the density and further k-points of its own for the field's response): 1.9 min on 16 vCPUs (AMD EPYC).", "pydefect, finite-size charge corrections, 11 runs: 2 to 4 s each on 4 vCPUs (AMD EPYC), summing to 25 s.", "Its runs, timed or not, include those on the perfect crystal, and the semilocal search for the defect's structures."]}}